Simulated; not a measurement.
{"formula": "GaAlN2", "space_group": "P3m1", "property": "point defect", "of": {"defect": "N on Al's site"}, "method": {"name": "r²SCAN supercell at one k-point, searched from several starting structures in PBEsol, corrected for its size, and set against HSE06's band edges", "program": "VASP 6.6.1, with our DFT code for the band edges and the permittivity, and pydefect 0.10.1 for the correction", "known_error": "This sort of defect wasn't checked systematically, but donors' levels deeper than 0.1 eV were 0.4 eV from measured ones on average, and anion vacancies' 0.6 eV; formation energies were 0.5 eV off for Schottky and Frenkel pairs, nearly all in halides, and a like calculation of neutral oxygen vacancies was 0.8 eV off."}, "notes": ["Charges from +2 to −4 were calculated, in a supercell of 64 atoms whose images lie 9.8 Å apart. There, at one mean-value k-point, away from Γ, VASP relaxed 28 defect structures with PBEsol, and then, with r²SCAN, the best at each charge that the defect held. A relaxation stops, often at its first step in the second functional, once it is predicted to gain under 4 meV more in the first or 8 meV in the second, and that gain is counted. One that runs out of steps may have up to 50 meV left. The size correction (after Kumagai and Oba) uses a static permittivity of 8.6 to 9.7 by axis.", "N₂ is taken as no richer than at 1000 K and 1 bar, and all else is at 0 K.", "The remaining notes are on the crystal's structure and ground state.", "The gap in r²SCAN is typically 20 to 30% too narrow, by our tests."], "caution": "Some of these results are doubtful; see the notes after them.", "structure": {"cell": {"a": 3.143, "c": 5.093}, "sites": [["Ga", "1a", 0, 0, 0], ["Al", "1b", "1/3", "2/3", 0.498], ["N", "1a", 0, 0, 0.3851], ["N", "1b", "1/3", "2/3", 0.8698]], "relaxed_in": "r²SCAN", "starting_structure": "a calculated one from the Materials Project"}, "values": {"host_band_gap_eV": 4.21, "stable_charges": null, "transition_levels": [{"charges": "+2/+1", "above_valence_band_eV": 0.84, "below_conduction_band_eV": 3.37}, {"charges": "+1/0", "above_valence_band_eV": 1.93, "below_conduction_band_eV": 2.28}, {"charges": "0/-1", "above_valence_band_eV": 2.46, "below_conduction_band_eV": 1.75}, {"charges": "-1/-2", "above_valence_band_eV": 3.17, "below_conduction_band_eV": 1.05}, {"charges": "-2/-3", "above_valence_band_eV": null, "below_conduction_band_eV": null}], "formation_energy_with_fermi_level_at_valence_band_top_eV": {"+2": 6.32, "+1": 7.17, "0": 9.1, "-1": 11.56, "-2": 14.73, "-3": null, "-4": 23.54}, "formation_energy_with_fermi_level_in_mid_gap_eV": 9.1, "growth_for_these_energies": {"favours_the_defect": "most", "chemical_potentials_from_elements_at_0_K_eV": {"N": -1.03, "Al": -2.23}, "in_equilibrium_with": ["the phases into which the crystal would decompose, in its place", "N₂ gas at 1000 K and 1 bar", "solid GaN from the Materials Project"]}, "opposite_growth": {"chemical_potentials_from_elements_at_0_K_eV": {"N": -1.31, "Al": -1.96}, "in_equilibrium_with": ["the phases into which the crystal would decompose, in its place", "elemental Ga", "solid AlN from the Materials Project"], "adds_to_formation_energy_eV": 0.55}, "unpaired_electrons": {"+2": 0, "+1": 1, "0": 0, "-1": 1, "-2": 0, "-3": 1}, "capture_of_a_carrier": {"charge_before": 1, "captures": "electron", "zero_phonon_line_eV": 2.28, "relaxation_energy_eV": 0.77, "mean_phonon_energy_meV": 59, "huang_rhys_factor": null, "classical_barrier_to_nonradiative_capture_eV": 0.74, "emission_peak_if_radiative_eV": 1.51, "emission_width_at_300_K_eV": 0.56}}, "ground_state": {"method": "r²SCAN", "program": "our DFT code", "energy_above_hull_meV_per_atom": 8, "magnetic_order": "none"}, "notes_on_the_results": {"notes": ["Aligned by the mean electrostatic potential, HSE06's valence-band top lies 0.61 eV below r²SCAN's, and its conduction-band bottom 0.21 eV above r²SCAN's, whose gap is 3.39 eV with the supercell's settings. Unless it is said below, a deep level stays put while those edges move, so its depth changes by that edge's shift.", "At a charge of +2, it has 3 N at 1.40 to 1.46 Å, where Al had 4 N at 1.90 Å (of which 1 N is now 2.38 Å away), and lies 0.4 Å off the site. At a charge of +1, with one unpaired electron and 74% of the atoms' spin on two N, it has 3 N at 1.47 to 1.51 Å, where Al had 4 N at 1.90 Å (of which 1 N is now 2.48 Å away), and lies 0.4 Å off the site. At a charge of 0, it has 3 N at 1.49 to 1.57 Å, where Al had 4 N at 1.90 Å (of which 1 N is now 3.11 Å away), and lies 1.0 Å off the site. At a charge of −1, with one unpaired electron and 68% of the atoms' spin on one N, it has 2 N at 1.35 to 2.06 Å, where Al had 4 N at 1.90 Å (of which 2 N are now 2.34 to 3.06 Å away), and lies 1.0 Å off the site. At a charge of −2, it has 1 N at 1.28 Å, where Al had 4 N at 1.90 Å (of which 3 N are now 2.84 to 3.72 Å away), and lies 1.9 Å off the site, and 2 N atoms have moved 0.6 to 0.7 Å off their sites.", "At a charge of −4 it or the atoms near it can rearrange, but the best such structure that was found misses being stable by 0.66 eV where it comes nearest: it has 1 N at 1.63 Å and 1 Al at 1.88 Å, where Al had 4 N at 1.90 Å (of which 3 N are now 2.59 to 3.53 Å away), and lies 1.5 Å off the site, and 2 N atoms have moved 0.7 Å away from the defect's site.", "These energies put the crystal 8 meV per atom above its competing phases of other formulas, which is within the functional's error, so it is taken as level with them, which narrows the chemical potentials' range or fixes them.", "At a charge of +1 the defect can capture an electron from the conduction-band bottom, which frees 2.28 eV. The atoms then move, by 6.4 amu^½ Å in mass-weighted distance, and give 0.77 eV to phonons, so the emission peaks at 1.51 eV. Of that relaxation, 0.21 eV is the correction for the cell's size, mostly for the ions' polarisation beyond it. The motion and its forces are only those within the cell. By the forces that set off that motion, the phonons' mean energy is 59 meV, and so the Huang–Rhys factor is 13. That makes the band 0.50 eV wide at half its height in the cold, and 0.56 eV at 300 K. The two states' parabolas cross 0.74 eV up, which is the classical barrier to capture without light. Any error in HSE06's gap passes into these energies. Stiff modes rule the phonons' mean energy, and far softer ones the atoms' motion, so that Huang–Rhys factor can't be trusted. In our tests in GaN, this method's emission peaks were 0.15 to 0.9 eV too low.", "A separate search, for the crystal's doping limits, found this defect lower, with a formation energy at the valence-band top of 17.97 eV at a charge of −3. So which charges are stable isn't settled, nor is any level or energy that this undercuts.", "These numbers aren't settled, and are only for information. The charges that came out stable are +2, +1, 0, −1, −2 and −3. With the Fermi level at the valence-band top, the formation energy came out at 18.67 eV at a charge of −3. Counted from the valence-band top, the runs put the level (−2/−3) at 3.94 eV.", "The size correction reaches 4.0 eV, so the energy at a charge of −3 and −4 is less sure. Its structure at a charge of −3 isn't described here, and may differ by bonds that are broken or made. Only the nearest neighbours are listed, so longer bonds may be left out. HSE06 often makes so wide a gap too narrow, by a few tenths of an eV or, in the widest, by over 2 eV, so levels may lie further from one edge or both than is given, and one just inside the true gap may be missed. The edges' error also passes into the formation energies of charged states, and of those with a shallow or localised carrier."]}, "run_times": {"this_property": ["Our DFT code, r²SCAN single point (4 atoms, 243 k-points): 3 s on 4 vCPUs (AMD EPYC 9R45).", "Our DFT code, HSE06 single point (4 atoms, 144 k-points): 5 s on 16 vCPUs (AMD EPYC).", "Our DFT code, r²SCAN single point with band energies (4 atoms, 450 k-points, bands at 4 k-points): 4 s on 4 vCPUs (AMD EPYC).", "Our DFT code, r²SCAN DFPT Γ-point phonons, permittivity and Born charges with their ground state (4 atoms, 243 k-points, further k-points of its own for the field's response): 25 s on 4 vCPUs (Intel Xeon Platinum 8259CL).", "pydefect, finite-size charge corrections, 29 runs: 2 to 3 s each on 4 vCPUs, summing to 59 s.", "Its runs, timed or not, include those on the perfect crystal, and any on an element, but not those behind its hull of competing phases."]}}